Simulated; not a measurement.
{"formula": "MgWPt6", "space_group": "Fm-3m", "property": "relaxed structure and formation energy", "method": {"name": "r²SCAN", "program": "our DFT code", "known_error": "On alloys and other crystals with few anions or none in our tests, it missed measured formation enthalpies by 0.05 eV per atom and volumes by 1.5% on average. Its competing phases and elements may have used any of our builds. Put on one zero, their energies agreed within 0.13 meV per atom in nine of ten, but about one magnetic run in fifty ended in another state."}, "notes": ["A learned potential took the relaxation's first steps, and DFT finished it. No distortion of lower symmetry was looked for, except any that an order of spins or orbitals brings, so the crystal may be unstable against one.", "The values with spin–orbit coupling rest on a further run, with no atom moved. All the others leave it out. In our tests on six compounds, our DFT code and VASP differed by 0.01 eV per atom on average in the coupling's effect on the formation energy.", "The hull is built from a list of measured and predicted phases of these elements, in the same method. Most of those were relaxed by a learned potential and then loosely by DFT, which in a few left the potential's cell as it was.", "In our tests the cohesive energies of 22 transition metals missed by 0.4 eV per atom on average, and a compound carries its elements' errors in proportion.", "The states at the Fermi level are averaged over about 0.1 eV.", "The formation energy is relative to hcp Mg, bcc W and fcc Pt."], "caution": "Some of these results are doubtful; see the notes after them.", "values": {"formation_energy_eV_per_atom": -0.466, "energy_above_hull_meV_per_atom": 12, "cohesive_energy_eV_per_atom": 5.94, "band_gap_eV": 0.0, "states_at_fermi_level_per_eV_per_atom": 0.67, "unenhanced_sommerfeld_coefficient_mJ_per_K2_per_mol_of_atoms": 1.58, "density_g_per_cm3": 18.9, "volume_Å3_per_atom": 15.14, "magnetic_order": "none", "formation_energy_with_spin_orbit_eV_per_atom": -0.45, "band_gap_with_spin_orbit_eV": 0.0, "states_at_fermi_level_with_spin_orbit_per_eV_per_atom": 0.64, "dimensions_of_bonding": 3, "is_polar": false, "nearest_neighbours_Å": {"Mg–Pt": 2.78, "W–Pt": 2.78}, "neighbours": {"Mg": "12 Pt at 2.78 Å [cuboctahedron]", "W": "12 Pt at 2.78 Å [cuboctahedron]", "Pt": "2 Mg at 2.78 Å, 2 W at 2.78 Å and 8 Pt at 2.78 Å [cuboctahedron]"}, "shortest_distances_of_other_pairs_Å": {"Mg–W": 3.93}, "lowest_mixture_of_other_formulas": [{"formula": "Mg2WPt9", "space_group": "P4/mmm", "share_of_atoms": 0.75, "formation_energy_eV_per_atom": -0.534, "structure_is_from": "Alexandria"}, {"formula": "WPt4", "space_group": "I4/m", "share_of_atoms": 0.156, "formation_energy_eV_per_atom": -0.276, "structure_is_by_analogy": true}, {"formula": "WPt2", "space_group": "Immm", "share_of_atoms": 0.094, "formation_energy_eV_per_atom": -0.348, "structure_is_from": "the Materials Project"}], "energy_above_that_mixture_meV_per_atom": 10}, "structure": {"cell": {"a": 7.855}, "sites": [["Mg", "4a", 0, 0, 0], ["W", "4b", 0.5, 0.5, 0.5], ["Pt", "24d", 0, 0.25, 0.25]], "relaxed_in": "r²SCAN", "before_relaxation": {"source": "a calculated one, made by putting other elements into a structure from the Materials Project or the Crystallography Open Database and relaxing it with the learned potential PET-OMat", "space_group": "Fm-3m", "cell": {"a": 7.911}, "sites": [["Mg", "4a", 0, 0, 0], ["W", "4b", 0.5, 0.5, 0.5], ["Pt", "24d", 0, 0.25, 0.25]]}}, "notes_on_the_results": {"notes": ["The crystal lies 12 meV per atom above another structure of this formula, one from OQMD in space group P4/mmm. That structure has a formation energy of −0.478 eV per atom and 15.3 Å³ per atom, and is listed with 8 atoms in its primitive cell. On its own mesh of k-points, that structure's gap is zero in r²SCAN.", "No lower state came from starting with parallel or opposed spins."]}, "run_times": {"relaxation_and_ground_state": ["Our DFT code, r²SCAN single point, 8 runs (8 atoms): from 5 s (7×7×7 k-mesh, light settings) to 9 s (7×7×7 k-mesh, spin-polarised, light settings) on 4 vCPUs (AMD EPYC), summing to 59 s.", "Our DFT code, r²SCAN single point, 2 runs (16 atoms, spin-polarised, light settings): 14 s (216 k-points) and 16 s (256 k-points) on 16 vCPUs (AMD EPYC).", "Our DFT code, r²SCAN relaxation (8 atoms, 7×7×7 k-mesh, 4 steps): 9 s on 4 vCPUs (AMD EPYC).", "Our DFT code, r²SCAN single point with band energies (8 atoms, 7×7×7 k-mesh, bands at 72 k-points): 13 s on 4 vCPUs (AMD EPYC).", "Our DFT code, r²SCAN single point with density of states (8 atoms, 6×6×6 k-mesh, 12×12×12 k-mesh for the density of states): 10 s on 4 vCPUs (AMD EPYC).", "Our DFT code, r²SCAN+SOC single point with density of states (8 atoms, 6×6×6 k-mesh, 12×12×12 k-mesh for the density of states): 11 s on 16 vCPUs (AMD EPYC).", "Together these used 17 vCPU-minutes."]}}